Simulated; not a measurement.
{"formula": "Ag2InBS4", "space_group": "I-4", "property": "band gap", "method": {"name": "HSE06, without phonons or spin–orbit coupling, but for the values that name the coupling", "program": "dft", "known_error": "In our tests on 80 compounds of Cu or Ag, HSE06 missed the measured gap by 0.35 eV on average, and was usually too narrow."}, "notes": ["HSE06's band edges were sought on its k-mesh, at points where the ground state's bands lie at or near their edges, and where its own levels pointed to a narrower gap. So a place that symmetry doesn't fix is usually taken from those bands, and is only rough.", "Coordinates of k are in the reciprocal axes of the conventional cell."], "structure": {"cell": {"a": 5.658, "c": 10.107}, "sites": [["Ag", "2a", 0, 0, 0], ["Ag", "2c", 0, 0.5, 0.25], ["In", "2b", 0, 0, 0.5], ["B", "2d", 0, 0.5, 0.75], ["S", "8g", 0.1992, 0.2955, 0.6437]], "relaxed_in": "r²SCAN", "starting_structure": "a calculated one, made by putting other elements into a structure from the Materials Project or the Crystallography Open Database and relaxing it with the learned potential PET-OMat"}, "values": {"band_gap_eV": 2.15, "gap_type": "indirect", "valence_top_at": "near k = (0.55, 0.01, 0)", "conduction_bottom_at": "Γ", "least_direct_gap_eV": 2.39, "least_direct_gap_at": "Γ", "band_gap_with_spin_orbit_eV": 2.14}, "ground_state": {"method": "r²SCAN", "program": "dft", "energy_above_hull_meV_per_atom": 23, "band_gap_eV": 1.46, "magnetic_order": "none"}, "notes_on_the_results": {"notes": ["The gap with spin–orbit coupling is HSE06's, less the 0.01 eV that the coupling takes from the gap in r²SCAN on this structure."]}, "run_times": {"this_property": ["HSE06 single point with band energies (8 atoms, 5×5×5 k-mesh, bands at 2 k-points): 97 s on 16 vCPUs (Intel Xeon).", "r²SCAN+SOC single point with band energies (8 atoms, 4×4×4 k-mesh, with a search for the band edges over many further k-points): 1.8 min on 16 vCPUs (AMD EPYC).", "Together these used 54 vCPU-minutes.", "Of these, the runs added for a study of the band edges with spin–orbit coupling (methods run: r²SCAN+SOC) used 28 vCPU-minutes.", "A calculation may also rest on runs that weren't added for it."]}}